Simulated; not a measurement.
{"property": "core-level binding energies and their shifts (XPS)", "surface": "bare Co(0001)", "species": "MgCp2 (bis(cyclopentadienyl)magnesium), adsorbed whole. Its Mg is bonded to 3 Co of the surface; 1 of its C is bonded to 2 Co of the surface; 2 of its H are each bonded to 1 Co of the surface; 1 of its C is bonded to 1 Co of the surface. Within the adsorbate 3 Mg–C bonds opened.", "structure_from": "r²SCAN+rVV10 in our DFT code relaxed it, after a search with a learned potential. It's the lowest structure found in which the adsorbate stays whole, but the search also met a lower product of a reaction. In that functional it lies at -1.57 eV from the clean slab and the free adsorbate.", "series": ["Core levels after adsorption of the compounds MCp2 on bare Co(0001), changing the central atom M", "Core levels after adsorption of MgCp2 on the close-packed faces of bare metals, changing the metal", "Core levels after adsorption of MgCp2 on the metals, nitrides and oxides that meet in selective deposition, changing the surface"], "slab": "The slab was cut from the bulk crystal, with 4 atomic layers. The lowest 2 are held at the bulk's places. Here its cell has 64 Co, Mg, 10 C and 10 H in all, on 0.84 nm², which makes 1.19 of the added species per nm².", "definition": "A binding energy is the energy that takes one electron out of that atom's core shell, with the other electrons relaxed and the nuclei held, as in the main line of an X-ray photoelectron spectrum (XPS). It counts from the Fermi level. For a shift from a gas, the clean face's work function is added. A shift is this line less the other, so that a positive one is a higher binding energy. Its initial-state part is the change in the depth of the shell's Kohn–Sham level without a hole, and its final-state part is the rest, which is negative where the hole is better screened. Satellites, multiplets and vibrations are left out.", "method": "Plane-wave PAW DFT in VASP 6.6.1, in r²SCAN, RPBE and PBEsol, all on that one structure, with a cutoff of 450 eV, real-space projectors, Gaussian smearing of 0.15 eV, a shifted 3×3 mesh, and the Coulomb kernel cut off across the vacuum. The PAW files are Co, Mg_GW, C and H. Each energy is the difference of two self-consistent total energies, with and without the hole (ΔSCF). The hole is spherical and has no spin, and the rest of the core is frozen. The runs are spin-polarised, with a free moment. The electron goes to the Fermi level. Our own classical correction, for a charge and its mirror image with the calculated dipole, takes out the repulsion of the hole's periodic images. Charges are Bader's, from critic2, and count the hole's own. They're only a rough guide to a shift, since a hole makes its atom's basin swell, and the border between two atoms of one element moves easily. So a species' gain of Bader electrons overstates what the hole draws from the slab, most of all where its atom is bonded to the surface. A bond here is a distance within about 0.4 Å of the sum of two covalent radii.", "scale": "The calculation gives only differences, so each functional is made to match one measured line of each element, which no shift depends on: Mg 2p3/2 at 49.5 eV from the Fermi level in magnesium (as given by the X-Ray Data Booklet); C 1s at 290.84 eV in CH4 gas (as given by Wang and Chong, 2025); Co 2p3/2 at 778.06 eV from the Fermi level in CoTe₂ (as given by Shelke et al., 2025).", "known_errors": "Our lab check was on faces of metals, clean and with atoms or small molecules. r²SCAN missed 19 measured shifts of the substrate's own top atoms by 0.07 eV on average, or 20% of their mean size (RPBE by 0.06 eV and PBEsol by 0.06 eV), and by 0.1 at most, and had the right sign in 15 of the 15 of 0.2 eV or more. It missed 34 binding energies by 0.20 eV on average, or 0.05% (RPBE by 0.26 eV and PBEsol by 0.27 eV), and by 0.7 at most. In a change of those from one species or surface to another it missed by 0.29 eV, or 23% of the changes' mean size. That met our own marks. It had no case like this one, with such a species on this sort of substrate, so these values' errors may be larger. The scale of Mg and Co is set in a metallic crystal, and carries over to other materials less well. On such scales r²SCAN's binding energies of gases were off from measurements by -0.1 to +0.1 eV for Sn, -1.2 to -0.3 eV for Ti, -1.1 to -0.3 eV for Cr, +0.3 to +0.4 eV for Fe and +0.2 to +0.9 eV for Co (at most 0.3%), and no other element was tested. A distance between such a line and another element's has that error too, and shifts between like compounds should be surer. On the molecules by which we chose the PAW files, r²SCAN's shifts differed on average from those of all-electron PySCF, whose whole core relaxes, by 0.29 eV for Mg (12%; 4 molecules; 0.07 eV in the final-state part alone), 0.05 eV for C (1%; 10 molecules; 0.03 eV in the final-state part alone) and 0.04 eV for Co (5%; 2 molecules; 0.17 eV in the final-state part alone). In tests on Al, Cu or Ru, a line moved by 0.02 eV on average and 0.07 at most with the holes twice as far apart, at the same coverage (6 holes, in PBEsol); by 0.01 eV on average and 0.02 at most with a finer k-mesh (6 holes, in PBEsol); by 0.04 eV on average and 0.14 at most with a cutoff of 600 eV and exact projectors (6 holes, in r²SCAN). At the top of a tall species the holes' distance moved one by 0.11 eV. No thicker slab of a metal was tested. No shift of a surface species from a free molecule was checked against measurements, and such a one also has the error of the face's vacuum level. The lines are for this coverage, and include the field of the species in the other cells. In three PBEsol tests outside metals, a quarter of the coverage moved a line by 0.14 to 0.37 eV, or 14 to 27% of the species' change to the vacuum level. A line also depends on its structure: bonds 0.02 Å shorter moved one molecule's Hf 4f by 0.22 eV.", "doubts_on_the_structure": ["It counts as whole, but has 6 Mg–C bonds stretched by over 18%, and so has gone part of the way to a reaction."], "substrate": {"about": "Its own lines are of a hole in a supercell of 36 atoms of the bulk crystal, at the slab's calculated lattice. The scales' crystals have lattices of their own, so even a pure metal's line can differ a little from the one that sets its scale.", "binding_energy_eV": {"Co 2p3/2": {"r²SCAN": 778.42, "RPBE": 778.29, "PBEsol": 778.35}}, "clean_face's_work_function_eV": {"r²SCAN": 5.01, "RPBE": 4.78, "PBEsol": 5.1}, "work_function_with_the_species_in_r²SCAN_eV": 3.59}, "lines": [{"line": "Mg 2p3/2", "atom": "Mg1", "which_is": "Mg in MgCp2, bonded to 3 C, and to 3 Co of the surface", "atoms_like_it_with_itself": 1, "bond_lengths_ang": {"C": [2.31, 2.31, 2.43], "surface Co": [2.6, 2.61, 2.79]}, "height_over_the_clean_face's_outermost_heavy_atom_ang": 2.2, "binding_energy_eV": {"r²SCAN": 50.14, "RPBE": 50.06, "PBEsol": 49.93}, "shifts": [{"from": "free MgCp2's Mg bonded to 10 C", "eV": {"r²SCAN": -1.51, "RPBE": -1.68, "PBEsol": -1.47}, "initial-state_part_in_r²SCAN_eV": 1.31, "final-state_part_in_r²SCAN_eV": -2.82}], "in_r²SCAN": {"bader_charge_without_and_with_the_hole_e": [1.56, 1.34], "species'_gain_of_bader_electrons_with_the_hole": 1.21, "correction_for_the_hole's_images_already_included_eV": 0.0}}, {"line": "C 1s", "atom": "C2", "which_is": "C in MgCp2, bonded to H and 2 C, and to 2 Co of the surface", "atoms_like_it_with_itself": 1, "bond_lengths_ang": {"H": [1.12], "C": [1.44, 1.45], "surface Co": [2.27, 2.37]}, "height_over_the_clean_face's_outermost_heavy_atom_ang": 2.0, "binding_energy_eV": {"r²SCAN": 284.63, "RPBE": 284.64, "PBEsol": 284.72}, "shifts": [{"from": "free MgCp2's C bonded to H, 2 C and Mg", "eV": {"r²SCAN": -0.32, "RPBE": -0.47, "PBEsol": -0.26}, "initial-state_part_in_r²SCAN_eV": 2.32, "final-state_part_in_r²SCAN_eV": -2.64}], "in_r²SCAN": {"bader_charge_without_and_with_the_hole_e": [-0.3, -1.22], "species'_gain_of_bader_electrons_with_the_hole": 0.7, "correction_for_the_hole's_images_already_included_eV": -0.01}}, {"line": "C 1s", "atom": "C3", "which_is": "C in MgCp2, bonded to H and 2 C, and to Co of the surface", "atoms_like_it_with_itself": 1, "bond_lengths_ang": {"H": [1.11], "C": [1.44, 1.44], "surface Co": [2.37]}, "height_over_the_clean_face's_outermost_heavy_atom_ang": 2.1, "binding_energy_eV": {"r²SCAN": 284.47, "RPBE": 284.45, "PBEsol": 284.53}, "shifts": [{"from": "free MgCp2's C bonded to H, 2 C and Mg", "eV": {"r²SCAN": -0.49, "RPBE": -0.66, "PBEsol": -0.45}, "initial-state_part_in_r²SCAN_eV": 2.12, "final-state_part_in_r²SCAN_eV": -2.61}], "in_r²SCAN": {"bader_charge_without_and_with_the_hole_e": [-0.24, -1.23], "species'_gain_of_bader_electrons_with_the_hole": 0.65, "correction_for_the_hole's_images_already_included_eV": -0.02}}, {"line": "C 1s", "atom": "C4", "which_is": "C in MgCp2, bonded to H, 2 C and Mg", "atoms_like_it_with_itself": 3, "bond_lengths_ang": {"H": [1.08], "C": [1.39, 1.43], "Mg": [2.43]}, "height_over_the_clean_face's_outermost_heavy_atom_ang": 3.7, "binding_energy_eV": {"r²SCAN": 284.4, "RPBE": 284.33, "PBEsol": 284.38}, "shifts": [{"from": "free MgCp2's C bonded to H, 2 C and Mg", "eV": {"r²SCAN": -0.56, "RPBE": -0.78, "PBEsol": -0.6}, "initial-state_part_in_r²SCAN_eV": 1.67, "final-state_part_in_r²SCAN_eV": -2.23}], "in_r²SCAN": {"bader_charge_without_and_with_the_hole_e": [-0.23, -1.32], "species'_gain_of_bader_electrons_with_the_hole": 0.67, "correction_for_the_hole's_images_already_included_eV": -0.05}}, {"line": "C 1s", "atom": "C5", "which_is": "C in MgCp2, bonded to H and 2 C", "atoms_like_it_with_itself": 5, "bond_lengths_ang": {"H": [1.08], "C": [1.4, 1.42]}, "height_over_the_clean_face's_outermost_heavy_atom_ang": 3.4, "binding_energy_eV": {"r²SCAN": 284.24, "RPBE": 284.16, "PBEsol": 284.21}, "shifts": [{"from": "free MgCp2's C bonded to H, 2 C and Mg", "eV": {"r²SCAN": -0.72, "RPBE": -0.95, "PBEsol": -0.77}, "initial-state_part_in_r²SCAN_eV": 1.73, "final-state_part_in_r²SCAN_eV": -2.45}], "in_r²SCAN": {"bader_charge_without_and_with_the_hole_e": [-0.09, -1.28], "species'_gain_of_bader_electrons_with_the_hole": 0.7, "range_of_the_like_atoms'_initial-state_shifts_from_this_one_eV": [-0.05, 0.14], "correction_for_the_hole's_images_already_included_eV": -0.03}}, {"line": "Co 2p3/2", "atom": "Co6", "which_is": "surface Co bonded to H and 9 Co, and to C of the species", "atoms_like_it_with_itself": 2, "bond_lengths_ang": {"H": [1.85], "Co": "2.37 to 2.55", "species C": [2.37]}, "height_over_the_clean_face's_outermost_heavy_atom_ang": 0.0, "doubt": "The atom has a moment, so its measured line is split by the hole's spin, and this is only about the mean of those parts.", "binding_energy_eV": {"r²SCAN": 778.3, "RPBE": 778.13, "PBEsol": 778.17}, "shifts": [{"from": "the substrate's own line", "eV": {"r²SCAN": -0.12, "RPBE": -0.16, "PBEsol": -0.18}, "initial-state_part_in_r²SCAN_eV": -0.2, "final-state_part_in_r²SCAN_eV": 0.08}], "in_r²SCAN": {"bader_charge_without_and_with_the_hole_e": [0.03, -0.06], "moment_without_and_with_the_hole_muB": [1.77, 0.49], "correction_for_the_hole's_images_already_included_eV": 0.0}}, {"line": "Co 2p3/2", "atom": "Co7", "which_is": "surface Co bonded to 9 Co, and to Mg of the species", "atoms_like_it_with_itself": 3, "bond_lengths_ang": {"Co": "2.35 to 2.51", "species Mg": [2.6]}, "height_over_the_clean_face's_outermost_heavy_atom_ang": -0.1, "doubt": "The atom has a moment, so its measured line is split by the hole's spin, and this is only about the mean of those parts.", "binding_energy_eV": {"r²SCAN": 778.35, "RPBE": 778.17, "PBEsol": 778.2}, "shifts": [{"from": "the substrate's own line", "eV": {"r²SCAN": -0.06, "RPBE": -0.12, "PBEsol": -0.15}, "initial-state_part_in_r²SCAN_eV": -0.08, "final-state_part_in_r²SCAN_eV": 0.02}], "in_r²SCAN": {"bader_charge_without_and_with_the_hole_e": [-0.31, -0.36], "moment_without_and_with_the_hole_muB": [1.76, 0.45], "range_of_the_like_atoms'_initial-state_shifts_from_this_one_eV": [-0.06, 0.02], "correction_for_the_hole's_images_already_included_eV": 0.0}}, {"line": "Co 2p3/2", "atom": "Co8", "which_is": "surface Co bonded to 9 Co, and to C of the species", "atoms_like_it_with_itself": 1, "bond_lengths_ang": {"Co": "2.42 to 2.55", "species C": [2.37]}, "height_over_the_clean_face's_outermost_heavy_atom_ang": 0.2, "doubt": "The atom has a moment, so its measured line is split by the hole's spin, and this is only about the mean of those parts.", "binding_energy_eV": {"r²SCAN": 778.31, "RPBE": 778.1, "PBEsol": 778.14}, "shifts": [{"from": "the substrate's own line", "eV": {"r²SCAN": -0.11, "RPBE": -0.19, "PBEsol": -0.21}, "initial-state_part_in_r²SCAN_eV": -0.14, "final-state_part_in_r²SCAN_eV": 0.03}], "in_r²SCAN": {"bader_charge_without_and_with_the_hole_e": [0.08, -0.02], "moment_without_and_with_the_hole_muB": [1.83, 0.48], "correction_for_the_hole's_images_already_included_eV": 0.0}}], "agreement_of_the_functionals": {"shifts_whose_sign_they_agree_on": 7, "shifts_whose_sign_they_disagree_on": 0, "other_shifts_within_0.1_eV_of_zero_in_one_or_more": 1, "their_mean_span": "0.17 eV, or 34% of the shifts' mean size"}, "clean_face's_top_atoms'_binding_energies_in_r²SCAN_eV": ["Co bonded to 9 Co, 0.0 Å deep: 778.28", "Co bonded to 12 Co, 1.9 Å deep: 778.47"], "structure": {"about": "In Å, with z along the outward normal. The atoms with lines are numbered, and the rest of the species and the slab's nearest atoms follow.", "cell_ang": [[9.853, 0.0, 0.0], [-4.927, 8.533, 0.0], [0.0, 0.0, 21.0]], "atoms": ["Mg1 0.00 0.00 0.00", "C2 1.20 3.31 -0.22", "C3 -0.92 -2.97 -0.05", "C4 -1.30 -1.35 1.54", "C5 1.64 1.59 1.25", "Co6 -1.18 -4.01 -2.17", "Co7 -1.23 0.26 -2.28", "Co8 -0.02 2.34 -2.00", "C 0.26 1.87 1.32", "C -0.03 2.91 0.40", "C 2.24 2.47 0.34", "H 2.18 0.87 1.85", "H -0.44 1.48 2.05", "H -0.96 3.46 0.36", "H 1.37 4.42 -0.34", "H 3.30 2.59 0.22", "C -1.92 -2.15 0.58", "C 0.33 -2.66 0.59", "C 0.09 -1.68 1.57", "H -1.80 -0.66 2.21", "H -2.98 -2.16 0.37", "H -1.13 -4.03 -0.32", "H 1.26 -3.19 0.43", "H 0.82 -1.32 2.28", "Co 1.23 4.48 -2.16", "Co 0.02 0.96 -4.14", "Co -1.20 -1.21 -4.12", "Co -2.47 0.94 -4.16", "Co 0.01 -3.32 -4.10", "Co -1.24 -5.45 -4.10", "Co -2.46 -3.33 -4.10", "Co -2.45 2.35 -2.22", "Co 0.02 -1.90 -2.04", "Co 2.48 2.32 -2.07", "Co -2.43 -1.87 -2.16", "Co -3.67 0.23 -2.21", "Co 1.29 -4.07 -2.24", "Co 1.26 0.20 -2.28", "Co 0.02 -6.18 -2.23", "Co -1.23 4.51 -2.24", "Co 1.24 3.05 -4.06", "Co -1.20 3.06 -4.10", "Co 2.48 -1.90 -2.21", "Co -4.90 -1.91 -2.22", "Co -3.67 -1.20 -4.12", "Co 1.24 -1.21 -4.14", "Co 3.71 0.22 -2.21", "Co 1.24 -5.46 -4.15"]}, "run_times": ["the ground state of a slab in VASP, in PBEsol and then RPBE and then r²SCAN (85 atoms): 4,962 s on 16 vCPUs (Intel Xeon).", "a core hole of a slab in VASP, in PBEsol and then RPBE and then r²SCAN, 8 runs (85 atoms): 4,384 to 7,821 s each on 16 vCPUs (AMD EPYC, Intel Xeon)."]}